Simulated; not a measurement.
{"formula": "Rb4FeSbCl12", "space_group": "P4/mmm", "property": "relaxed structure and formation energy", "method": {"name": "r²SCAN+U+rVV10 (U = 2.5 eV on Fe)", "program": "dft", "known_error": "On oxides and halides with a U in our tests, it missed measured formation enthalpies by 0.03 eV per atom and volumes by 2% on average. Its competing phases and elements may have used any of our builds. Put on one zero, their energies agreed within 0.13 meV per atom in nine of ten, but about one magnetic run in fifty ended in another state."}, "notes": ["The values with spin–orbit coupling rest on a further run, with no atom moved and the spins started along c. All the others leave it out.", "The hull is built from a list of measured and predicted phases of these elements, in the same method. Most of those were relaxed by a learned potential and then loosely by DFT, which in a few left the potential's cell as it was.", "The energies of the metals with a U, and of O₂, F₂ and Cl₂, each have a shift that is fitted to measured formation enthalpies.", "A label such as Cl1 counts that element's sites, in the structure's order.", "The formation energy is relative to bcc Rb, Fe's fitted energy, rhombohedral Sb and Cl₂'s fitted energy.", "Our list of phases has no other structure of this formula, so none was compared.", "The relaxed crystal is itself among the listed phases, one from the Materials Project.", "In our tests on five chlorides and bromides, the gap in r²SCAN with a U was up to 1.5 eV too narrow.", "r²SCAN+U+rVV10 can choose the wrong magnetic order, or give one to a crystal that really has none."], "values": {"formation_energy_eV_per_atom": -1.602, "energy_above_hull_meV_per_atom": 0, "band_gap_eV": 1.0, "density_g_per_cm3": 3.2, "volume_Å3_per_atom": 27.26, "magnetic_order": "antiferromagnetic", "kind_of_order_is_decided_in_this_method": true, "net_moment_μB_per_formula_unit": 0.0, "formation_energy_with_spin_orbit_eV_per_atom": -1.6, "band_gap_with_spin_orbit_eV": 1.0, "dimensions_of_bonding": 3, "is_polar": false, "nearest_neighbours_Å": {"Sb–Cl": 2.39, "Fe–Cl": 2.4, "Rb–Cl": 3.33}, "neighbours": {"Rb": "12 Cl at 3.33 to 3.70 Å [RbCl₁₂ cuboctahedron]", "Fe": "6 Cl (4 at 2.40 and 2 at 2.41 Å) [FeCl₆ octahedron]", "Sb": "6 Cl at 2.39 Å [SbCl₆ octahedron]", "Cl1 and Cl3": "1 Fe at 2.40 to 2.41 Å and 4 Rb at 3.33 to 3.52 Å", "Cl2 and Cl4": "1 Sb at 2.39 Å and 4 Rb at 3.54 to 3.70 Å"}, "lowest_mixture_of_other_formulas": [{"formula": "RbSbCl6", "space_group": "C2/c", "share_of_atoms": 0.444, "formation_energy_eV_per_atom": -1.281, "structure_is_from": "the Materials Project"}, {"formula": "Rb3Fe2Cl9", "space_group": "P-3m1", "share_of_atoms": 0.389, "formation_energy_eV_per_atom": -1.632, "structure_is_from": "our own calculations"}, {"formula": "RbCl", "space_group": "Pm-3m", "share_of_atoms": 0.167, "formation_energy_eV_per_atom": -2.226, "structure_is_from": "the Materials Project"}], "energy_above_that_mixture_meV_per_atom": -27}, "structure": {"cell": {"a": 7.035, "c": 9.914}, "sites": [["Rb", "4i", 0, 0.5, 0.2233], ["Fe", "1a", 0, 0, 0], ["Sb", "1d", 0.5, 0.5, 0.5], ["Cl", "2g", 0, 0, 0.2434], ["Cl", "2h", 0.5, 0.5, 0.2589], ["Cl", "4j", 0.2409, 0.2409, 0], ["Cl", "4k", 0.2596, 0.2596, 0.5]], "relaxed_in": "r²SCAN+U+rVV10 (U = 2.5 eV on Fe)", "before_relaxation": {"source": "a calculated one from the Materials Project", "space_group": "P4/mmm", "cell": {"a": 7.173, "c": 10.208}, "sites": [["Rb", "4i", 0, 0.5, 0.2414], ["Fe", "1a", 0, 0, 0], ["Sb", "1d", 0.5, 0.5, 0.5], ["Cl", "2g", 0, 0, 0.2219], ["Cl", "2h", 0.5, 0.5, 0.2526], ["Cl", "4j", 0.2244, 0.2244, 0], ["Cl", "4k", 0.252, 0.252, 0.5]]}}, "notes_on_the_results": {"notes": ["DFT reaches this structure both by itself and after a learned potential has taken the relaxation's first steps. No distortion of lower symmetry was looked for, except any that an order of spins or orbitals brings, so the crystal may be unstable against one.", "The RbCl in the mixture lies 5 meV per atom below its usual form, which is in space group Fm-3m (COD 9009736).", "Occupations of the d shells' natural orbitals, out of 1 for each spin, with U = 2.5 eV on Fe: Fe, majority 1.00 × 5 and minority 0.34, 0.33, 0.07 × 3.", "Whether the band gap is direct is left open, since the calculated cell, of 36 atoms, is nearly 8 copies of a smaller one, whose bands it folds together."]}, "run_times": {"relaxation_and_ground_state": ["r²SCAN+U+rVV10 single point, 14 runs (18 atoms, spin-polarised): from 26 s (36 k-points, light settings) to 81 s (36 k-points) on 4 vCPUs (Intel Xeon), summing to 13 min.", "r²SCAN+U+rVV10 single point, 9 runs (spin-polarised): from 10 s (36 atoms, 16 k-points, light settings) to 42 s (36 atoms, 4×4×4 k-mesh) on 16 vCPUs, summing to 2.4 min.", "r²SCAN+U+rVV10 search for the lowest filling of the orbitals, 2 runs (18 atoms, 4 k-points, spin-polarised, light settings): 53 to 57 s each on 4 vCPUs (Intel Xeon).", "r²SCAN+U+rVV10 relaxation, 3 runs (18 atoms, 36 k-points, spin-polarised): from 9 s (2 steps) to 36 s (7 steps) on 16 vCPUs, summing to 63 s.", "r²SCAN+U+rVV10 single point, 2 runs (18 atoms, 36 k-points): 40 s (light settings) and 1.8 min (spin-polarised) on 4 vCPUs (Intel Xeon).", "r²SCAN+U+rVV10 single point with band energies, 4 runs (36 atoms, spin-polarised): from 16 s (16 k-points, bands at 9 k-points) to 74 s (4×4×4 k-mesh, bands at 25 k-points) on 16 vCPUs, summing to 2.6 min.", "r²SCAN+U+rVV10+SOC single point with band energies (36 atoms, 16 k-points, bands at 9 k-points): 55 s on 16 vCPUs (AMD EPYC).", "Together these used 3.1 vCPU-hours."]}}